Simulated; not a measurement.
{"material": "amorphous SiO₂/largely crystalline HfO₂ with an oxide layer of 50% Gd and 50% La", "family": "dipole layers between amorphous silica and largely crystalline hafnia", "design": {"dopant": "La", "codopant": "Gd", "share": 50}, "added_cations_1e14_per_cm2": {"Gd": 3.63, "La": 3.63}, "method": "Learned potentials made this structure. NEP89 quenched the two films, and PET-MAD relaxed them, and then, with every mass set to 25 u, melted the middle of the stack at 5000 K, held it at 3200 K for 4.5 ps, cooled it to 1400 K in 9 ps and then to 100 K, and relaxed it. r²SCAN in VASP at 420 eV (PAW, Γ point, dipole correction) then relaxed it for up to 12 steps, towards 0.12 eV/Å. Atoms tagged 0 stayed where the potentials put them, and those tagged 2 moved as one body. A threshold shift is the vacuum step of a blank, which is the same stack with a layer of HfO₂, less this stack's. The learned potential is poor for open 4f shells, so it melted Y in place of Gd, and only the DFT relaxation tells the two apart. There Gd is trivalent, with its 4f electrons held in the core, so their levels are left out of the gap. Our DFT code has no PAW file of Eu, Gd or Yb with 4f in the core, so VASP calculated these cells. The undoped ones are our DFT code's.", "check_against_measurements": "This method missed its check: for six elements, differences between mean shifts were 0.32 V off, where 0.25 was allowed and predicting no change gives 0.44. That supports a large change's direction, and not its size. The other quantities are unchecked. Measured with Gd alone, in other stacks: about −0.35 V from a cap of unknown dose, though +0.11 V without the gate's silicon overlayer (Caraveo-Frescas et al., Applied Physics Letters, 2012).", "limits": "There is no silicon channel, gate metal or fixed charge, and the layer was put at the interface by hand. The potentials have no explicit long-range electrostatics. PET-MAD's energies favour large dipoles more than r²SCAN's do, so it probably exaggerates differences between layers. The slab's free faces can set its gap. The melt's height is fixed by an assumed volume for each oxide, which the added thickness mostly repeats.", "note": "This is one small glass. Its step scatters from glass to glass by 0.6 to 1.2 V, depending on the layer, so only the mean of many is a prediction. A state's shares are of its weight inside VASP's PAW spheres, and another division would give other shares.", "zero_of_the_shifts": "The blank only adds HfO₂ to HfO₂, which should shift nothing, yet its vacuum step lies 0.26 ± 0.05 V from that of the stack with no layer, for an unknown cause. So the zero of these shifts is unsure by about that much, and those from the blank were mostly more negative than the measured ones.", "threshold_shift_of_all_cells_V": {"mean": -0.617, "standard_error": 0.077, "cells": 128, "mean_from_the_stack_with_no_layer": -0.352}, "r2SCAN": {"vacuum_step_hafnia_less_silica_eV": -1.71, "slab_gap_eV": 4.245, "highest_filled_state_shares": {"O": 0.93, "Si": 0.0, "Hf": 0.01, "Gd": 0.02, "La": 0.04}, "lowest_empty_state_shares": {"O": 0.14, "Si": 0.0, "Hf": 0.86, "Gd": 0.0, "La": 0.0}, "threshold_shift_V": -0.147, "largest_force_left_eV_per_angstrom": 0.718, "dopants": {"Gd": {"effective_coordination_number": 5.77, "oxygen_bond_angstrom": 2.349, "share_of_its_oxygens_on_Si": 0.55, "share_of_its_oxygens_on_Hf": 0.55}, "La": {"effective_coordination_number": 5.13, "oxygen_bond_angstrom": 2.42, "share_of_its_oxygens_on_Si": 0.5, "share_of_its_oxygens_on_Hf": 0.5}}, "Si_O_Si_bridges": 41, "oxygens_on_one_Si": 14, "O_O_bonds": 0}, "structure_from_the_learned_potentials": {"cell_angstrom": [10.5, 10.5, 30.0], "elements": "O O Si O Si O O O O O Si Si O O O O O O O Si O O Si O O O O O Si O O O O Si O Si O Si O O Si O O O Si O O O Si O Si Si Si Si Si O O O O O O O O O Si Si Si Si O Si O Si Hf O O O Hf Hf O O O O O O Hf Hf O O O O O O O O O O O O O O O Hf Hf O O Hf Hf O O Hf Hf O O O Hf O O Hf Hf Hf O Hf O O O O O Hf O O Hf Hf O Hf O O O O Hf Hf O O Hf Hf O O O Gd O O O Gd La O La Gd O La O La O O O Gd", "tags": "00010011011110000011101100110101000001010110010010111111110011111000000011221221212122212111122122222211211112222122112211212112221121111212111211111111111111111111", "positions_angstrom": [[3.497, 2.172, 6.552], [4.709, 10.22, 8.88], [0.591, 2.062, 8.914], [7.361, 2.522, 9.56], [2.102, 1.363, 6.563], [1.678, 7.81, 5.455], [1.004, 2.407, 10.452], [5.234, 1.324, 11.211], [9.574, 1.588, 8.571], [8.897, 0.773, 10.851], [6.798, 3.974, 10.036], [10.302, 7.236, 13.608], [5.454, 3.203, 13.356], [1.025, 2.388, 5.897], [9.637, 4.157, 6.646], [4.038, 8.484, 6.107], [7.383, 0.137, 8.522], [5.687, 0.768, 6.712], [5.302, 8.202, 10.584], [4.82, 2.746, 11.951], [10.09, 6.199, 10.595], [10.448, 8.305, 9.188], [4.432, 0.995, 9.828], [6.599, 6.85, 12.439], [1.365, 6.654, 7.835], [8.922, 6.267, 8.266], [7.933, 7.772, 10.186], [2.429, 8.11, 10.052], [2.509, 8.99, 6.213], [2.29, 4.884, 13.053], [2.26, 10.498, 5.687], [2.92, 0.678, 10.388], [4.19, 7.248, 8.483], [8.236, 1.189, 9.39], [9.948, 6.637, 5.92], [6.011, 10.142, 7.854], [7.526, 5.428, 6.226], [3.93, 7.482, 10.121], [5.747, 3.474, 6.627], [3.587, 9.379, 15.734], [4.978, 2.168, 7.167], [1.17, 7.136, 12.708], [9.498, 2.742, 12.65], [4.911, 2.234, 8.81], [9.001, 5.64, 6.774], [0.174, 7.711, 15.126], [5.216, 6.1, 6.587], [1.629, 1.094, 8.111], [9.647, 1.195, 12.272], [0.963, 3.523, 8.274], [6.756, 7.969, 11.301], [9.319, 7.145, 9.578], [3.258, 0.437, 16.191], [2.02, 1.521, 11.436], [2.677, 6.432, 12.798], [3.583, 6.48, 11.408], [7.842, 4.573, 11.09], [0.826, 0.811, 12.292], [6.573, 4.87, 8.68], [2.074, 9.091, 7.765], [5.357, 3.87, 10.872], [9.264, 8.286, 12.978], [7.362, 9.052, 14.759], [3.137, 2.519, 12.128], [8.114, 9.379, 13.349], [6.244, 4.941, 7.073], [4.938, 7.596, 7.115], [1.471, 7.997, 8.761], [6.199, 8.6, 7.387], [1.042, 6.544, 6.236], [1.518, 5.007, 5.952], [0.704, 3.779, 6.672], [9.886, 8.834, 20.457], [2.589, 2.125, 19.392], [6.44, 6.388, 22.73], [9.94, 3.865, 22.54], [6.495, 3.81, 20.3], [8.19, 5.273, 23.022], [8.186, 9.152, 24.476], [8.276, 10.29, 20.892], [6.44, 3.864, 22.538], [8.179, 5.0, 20.903], [2.94, 6.388, 22.732], [1.764, 0.464, 16.951], [4.689, 5.274, 23.022], [1.188, 0.025, 23.008], [8.193, 6.713, 24.542], [10.191, 2.057, 19.234], [9.939, 1.145, 22.722], [3.085, 10.135, 18.975], [4.966, 6.85, 16.982], [1.841, 5.416, 16.206], [4.692, 5.075, 20.852], [4.687, 9.153, 24.48], [4.69, 6.712, 24.545], [1.185, 4.725, 20.845], [6.437, 9.116, 22.527], [4.688, 3.899, 24.491], [9.94, 6.391, 22.72], [4.688, 1.457, 24.537], [9.94, 9.119, 22.525], [6.44, 7.863, 24.113], [4.533, 6.27, 18.886], [6.515, 2.27, 18.639], [2.94, 9.114, 22.526], [6.538, 5.297, 16.632], [9.751, 3.8, 20.376], [8.11, 6.681, 16.686], [6.045, 5.832, 14.768], [1.189, 5.273, 23.021], [9.94, 7.861, 24.107], [1.19, 3.899, 24.493], [1.189, 1.457, 24.539], [1.044, 7.599, 20.525], [2.94, 7.862, 24.113], [2.939, 1.14, 22.721], [8.204, 7.874, 19.976], [4.725, 0.966, 19.224], [9.94, 2.607, 24.12], [6.439, 2.606, 24.118], [6.438, 10.222, 19.034], [1.238, 0.725, 18.87], [8.188, 3.899, 24.495], [8.106, 2.55, 20.507], [2.938, 3.864, 22.537], [4.659, 10.219, 20.927], [2.818, 7.491, 18.662], [4.688, 0.024, 23.006], [1.185, 6.712, 24.542], [6.439, 1.14, 22.724], [8.256, 1.019, 19.105], [3.104, 3.713, 20.469], [8.189, 1.457, 24.541], [2.956, 8.816, 20.375], [1.206, 10.208, 20.783], [6.247, 5.134, 18.734], [4.872, 7.76, 20.206], [1.188, 9.152, 24.479], [1.207, 6.162, 19.098], [8.189, 0.027, 23.007], [8.167, 0.69, 17.123], [2.947, 4.975, 18.902], [6.562, 8.891, 20.472], [2.939, 2.606, 24.116], [0.329, 7.318, 17.692], [7.877, 3.887, 16.045], [5.167, 3.776, 16.466], [6.524, 2.047, 16.444], [9.927, 9.957, 18.784], [3.246, 1.6, 15.074], [3.432, 7.079, 14.089], [7.23, 4.918, 13.155], [3.434, 3.869, 14.99], [4.829, 2.553, 20.527], [0.176, 4.534, 11.789], [5.359, 7.852, 14.848], [9.561, 5.747, 13.692], [9.96, 5.264, 16.296], [8.912, 0.296, 13.427], [8.994, 8.788, 16.761], [4.545, 0.928, 17.174], [7.04, 9.362, 12.129], [10.157, 4.871, 18.717], [2.205, 7.56, 16.266]]}, "structure_after_r2SCAN": {"cell_angstrom": [10.5, 10.5, 30.0], "elements": "O O Si O Si O O O O O Si Si O O O O O O O Si O O Si O O O O O Si O O O O Si O Si O Si O O Si O O O Si O O O Si O Si Si Si Si Si O O O O O O O O O Si Si Si Si O Si O Si Hf O O O Hf Hf O O O O O O Hf Hf O O O O O O O O O O O O O O O Hf Hf O O Hf Hf O O Hf Hf O O O Hf O O Hf Hf Hf O Hf O O O O O Hf O O Hf Hf O Hf O O O O Hf Hf O O Hf Hf O O O Gd O O O Gd La O La Gd O La O La O O O Gd", "tags": "00010011011110000011101100110101000001010110010010111111110011111000000011221221212122212111122122222211211112222122112211212112221121111212111211111111111111111111", "positions_angstrom": [[3.497, 2.172, 6.552], [4.709, 10.22, 8.88], [0.591, 2.062, 8.914], [7.36, 2.516, 9.509], [2.102, 1.363, 6.563], [1.678, 7.81, 5.455], [1.052, 2.396, 10.436], [5.308, 1.24, 11.145], [9.574, 1.588, 8.571], [8.912, 0.792, 10.848], [6.882, 3.976, 10.009], [10.371, 7.233, 13.46], [5.639, 2.834, 13.362], [1.025, 2.388, 5.897], [9.637, 4.157, 6.646], [4.038, 8.484, 6.107], [7.383, 0.137, 8.522], [5.687, 0.768, 6.712], [5.3, 8.126, 10.636], [4.939, 2.614, 11.944], [10.146, 6.262, 10.574], [10.448, 8.305, 9.188], [4.421, 0.986, 9.811], [6.718, 6.787, 12.44], [1.365, 6.654, 7.835], [8.922, 6.267, 8.266], [7.922, 7.76, 10.154], [2.438, 8.063, 10.05], [2.509, 8.99, 6.213], [2.197, 4.798, 13.098], [2.26, 10.498, 5.687], [2.93, 0.663, 10.415], [4.19, 7.248, 8.483], [8.236, 1.189, 9.39], [9.948, 6.637, 5.92], [6.011, 10.142, 7.854], [7.526, 5.428, 6.226], [3.931, 7.424, 10.131], [5.747, 3.474, 6.627], [3.917, 9.238, 15.202], [4.978, 2.168, 7.167], [1.27, 7.146, 12.616], [9.44, 2.8, 12.592], [4.911, 2.234, 8.81], [9.001, 5.64, 6.774], [0.234, 7.611, 15.015], [5.216, 6.1, 6.587], [1.629, 1.094, 8.111], [9.645, 1.247, 12.269], [0.963, 3.523, 8.274], [6.783, 7.915, 11.308], [9.32, 7.158, 9.564], [3.518, 0.222, 15.795], [2.063, 1.545, 11.458], [2.689, 6.31, 12.774], [3.573, 6.351, 11.361], [8.001, 4.578, 10.96], [0.835, 0.915, 12.339], [6.573, 4.87, 8.68], [2.074, 9.091, 7.765], [5.544, 3.837, 11.001], [9.402, 8.38, 12.877], [7.454, 8.984, 14.671], [3.249, 2.527, 12.074], [8.186, 9.383, 13.28], [6.244, 4.941, 7.073], [4.938, 7.596, 7.115], [1.471, 7.997, 8.761], [6.199, 8.6, 7.387], [1.042, 6.544, 6.236], [1.518, 5.007, 5.952], [0.704, 3.779, 6.672], [10.345, 8.433, 19.838], [2.981, 1.864, 18.838], [6.833, 6.048, 22.237], [10.333, 3.525, 22.048], [6.865, 3.499, 19.852], [8.582, 4.932, 22.53], [8.578, 8.812, 23.983], [8.618, 9.985, 20.414], [6.833, 3.523, 22.046], [8.552, 4.73, 20.431], [3.332, 6.047, 22.239], [2.046, -0.112, 16.546], [5.082, 4.933, 22.529], [1.581, -0.315, 22.515], [8.586, 6.373, 24.05], [10.608, 1.849, 18.806], [10.332, 0.804, 22.229], [3.462, 9.873, 18.561], [5.49, 6.712, 16.724], [1.915, 5.531, 16.434], [5.057, 4.775, 20.392], [5.08, 8.813, 23.987], [5.082, 6.372, 24.052], [1.573, 4.427, 20.321], [6.829, 8.776, 22.034], [5.08, 3.559, 23.998], [10.332, 6.05, 22.228], [5.08, 1.117, 24.044], [10.332, 8.779, 22.032], [6.833, 7.522, 23.62], [4.92, 6.03, 18.561], [6.864, 1.99, 18.228], [3.332, 8.773, 22.033], [6.751, 5.026, 16.295], [10.137, 3.57, 19.903], [8.318, 6.365, 16.19], [5.848, 5.386, 14.5], [1.581, 4.933, 22.528], [10.332, 7.52, 23.614], [1.583, 3.559, 24.0], [1.582, 1.116, 24.046], [1.539, 7.28, 20.121], [3.332, 7.522, 23.62], [3.331, 0.8, 22.228], [8.538, 7.671, 19.308], [5.095, 0.7, 18.757], [10.332, 2.266, 23.627], [6.832, 2.266, 23.626], [6.837, 9.918, 18.475], [1.594, 0.454, 18.472], [8.581, 3.559, 24.002], [8.503, 2.302, 20.066], [3.33, 3.523, 22.044], [5.118, 9.98, 20.44], [3.219, 7.252, 18.201], [5.08, -0.316, 22.514], [1.577, 6.372, 24.05], [6.832, 0.8, 22.231], [8.661, 0.796, 18.701], [3.467, 3.424, 19.97], [8.582, 1.117, 24.048], [3.312, 8.501, 19.925], [1.564, 9.902, 20.296], [6.637, 4.885, 18.357], [5.225, 7.502, 19.864], [1.58, 8.812, 23.986], [1.59, 5.864, 18.489], [8.582, -0.314, 22.514], [8.561, 0.572, 16.713], [3.382, 4.695, 18.42], [6.942, 8.658, 19.989], [3.332, 2.266, 23.624], [0.46, 7.403, 17.757], [8.012, 3.738, 15.293], [5.419, 3.46, 16.34], [6.883, 1.759, 15.942], [10.252, 9.829, 18.388], [3.282, 1.504, 14.862], [3.45, 6.882, 14.086], [7.42, 4.597, 13.111], [3.733, 3.762, 14.963], [5.174, 2.268, 20.071], [0.209, 4.512, 11.606], [5.546, 7.601, 14.566], [9.646, 5.748, 13.476], [10.13, 5.074, 15.86], [8.857, 0.369, 13.412], [9.006, 8.545, 16.656], [4.862, 0.675, 16.7], [7.085, 9.335, 12.088], [10.431, 4.658, 18.23], [2.308, 7.768, 16.046]]}, "run_times": ["melt and quench of 2 cells with the learned potential PET-MAD, 64 runs (164 atoms): 2,233 to 5,214 s each on 4 vCPUs (AMD EPYC, Intel Xeon).", "r²SCAN relaxation in VASP, 128 runs (164 atoms): 1,324 to 6,794 s each on 16 vCPUs (AMD EPYC, Intel Xeon).", "HSE06 single point in VASP, 4 runs (164 atoms): 1,535 to 2,508 s each on 16 vCPUs (AMD EPYC)."]}